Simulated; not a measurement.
{"formula": "Nb3S5", "space_group": "P1", "property": "Seebeck coefficient against doping and temperature", "of": {"carriers": "holes"}, "method": {"name": "Boltzmann equation at a constant relaxation time, on HSE06's bands with spin–orbit coupling, as our own script fitted them to its levels and r²SCAN's", "program": "The DFT code and BoltzTraP2 26.3.1", "known_error": "In our tests on five undoped semimetals at 300 K, it had the wrong sign in two, and missed the measured coefficients by 8 to 79 μV/K, while it gave another, Fe₂VAl, a false gap of about 1 eV. In later tests with the DFT code on ScAs and WSi₂, whose bands overlap by over 1 eV, it had the right signs, and missed their small coefficients by up to 7 μV/K. Our only test on a doped crystal whose bands overlap by over 0.1 eV in r²SCAN was Cu₃SbSe₄, which is really a semiconductor, and there it missed measured coefficients by up to 370 μV/K."}, "notes": ["BoltzTraP2 interpolated the bands from 507 k-points that symmetry leaves distinct, and misses further points near the edges by about 3 meV.", "Each mass is that of one parabolic band with as many holes and the same conductivity or Seebeck coefficient. Those are of the holes alone, and count the undoped crystal's own among them.", "The values without an axis are for grains of all orientations side by side. In so low a symmetry the axes are the conductivity's principal ones, which are found anew at each doping and temperature.", "While one sign of carrier conducts, the coefficient depends on how the relaxation time changes with energy, and not on its length. The second set of values has scattering in proportion to the density of states, which in doped crystals missed measurements by more, nearly always falling short, and sometimes had the wrong sign. Among undoped semimetals it had the measured sign in CoSi, NbP, NbAs, TaAs and ScAs, but on r²SCAN's bands not in Fe₂VAl.", "Doping only moves the Fermi level in the static crystal's bands, which is crude at 10²¹ per cm³. Phonon drag and polarons are left out, and whether the crystal can be so doped or so heated isn't calculated."], "caution": "Some of these results are doubtful; see the notes after them.", "values": {"net_doping_per_cm3": [1e+18, 1e+19, 1e+20, 1e+21], "seebeck_coefficient_microvolt_per_K": {"300 K": [12, 29, 79, 23], "600 K": [17, 24, 75, 48], "900 K": [32, 35, 62, 72]}, "seebeck_coefficient_with_scattering_by_density_of_states_microvolt_per_K": {"300 K": [31, 33, 28, -24], "600 K": [47, 48, 55, -19], "900 K": [58, 59, 60, -2]}, "seebeck_coefficient_by_axis_microvolt_per_K": {"best conducting": {"300 K": [35, 51, 78, 32], "600 K": [22, 30, 81, 63], "900 K": [34, 37, 68, 90]}, "second": {"300 K": [-51, -34, 76, 13], "600 K": [-6, 1, 68, 35], "900 K": [27, 30, 58, 58]}, "third": {"300 K": [55, 64, 86, 14], "600 K": [41, 46, 71, 27], "900 K": [38, 40, 56, 37]}}, "conductivity_over_relaxation_time_1e18_per_ohm_m_s": {"300 K": [3.4, 3.5, 6.5, 32], "600 K": [6.6, 6.7, 8.0, 31], "900 K": [10, 10, 11, 30]}, "conductivity_over_relaxation_time_by_axis_1e18_per_ohm_m_s": {"best conducting": {"300 K": [4.5, 4.7, 9.5, 51], "600 K": [9.1, 9.2, 11, 50], "900 K": [15, 15, 16, 49]}, "second": {"300 K": [3.3, 3.2, 5.2, 29], "600 K": [6.5, 6.5, 7.4, 29], "900 K": [9.8, 9.9, 11, 27]}, "third": {"300 K": [2.4, 2.5, 4.8, 16], "600 K": [4.2, 4.3, 5.3, 15], "900 K": [5.9, 6.0, 6.5, 14]}}, "undoped_seebeck_coefficient_microvolt_per_K": {"300 K": 10, "600 K": 16, "900 K": 32}, "undoped_seebeck_coefficient_with_scattering_by_density_of_states_microvolt_per_K": {"300 K": 31, "600 K": 47, "900 K": 58}, "undoped_seebeck_coefficient_by_axis_microvolt_per_K": {"best conducting": {"300 K": 33, "600 K": 21, "900 K": 33}, "second": {"300 K": -53, "600 K": -7, "900 K": 27}, "third": {"300 K": 54, "600 K": 41, "900 K": 37}}, "undoped_conductivity_over_relaxation_time_1e18_per_ohm_m_s": {"300 K": 3.4, "600 K": 6.6, "900 K": 10}, "undoped_conductivity_over_relaxation_time_by_axis_1e18_per_ohm_m_s": {"best conducting": {"300 K": 4.5, "600 K": 9.1, "900 K": 15}, "second": {"300 K": 3.3, "600 K": 6.5, "900 K": 9.8}, "third": {"300 K": 2.4, "600 K": 4.2, "900 K": 5.9}}, "undoped_carriers_of_each_sign_per_cm3": {"300 K": 2.5e+19, "600 K": 7e+19, "900 K": 1.4e+20}, "fermi_level_below_the_valence_band_top_eV": {"300 K": [0.06, 0.06, 0.12, 0.41], "600 K": [0.07, 0.07, 0.11, 0.4], "900 K": [0.08, 0.09, 0.12, 0.37]}, "conductivity_mass_in_electron_masses": {"300 K": [0.35, 0.36, 0.45, 0.88], "600 K": [0.5, 0.5, 0.54, 0.9], "900 K": [0.62, 0.62, 0.64, 0.94]}, "seebeck_mass_in_electron_masses": {"300 K": [0.57, 0.58, 0.7, 0.77], "600 K": [0.69, 0.7, 0.72, 0.82], "900 K": [0.74, 0.74, 0.75, 0.86]}, "highest_power_factor_over_relaxation_time_1e10_W_per_m_K2_s": {"300 K": 4.4, "600 K": 9.2, "900 K": 16}, "doping_at_that_power_factor_per_cm3": {"300 K": 1e+20, "600 K": 3e+20, "900 K": 1e+21}, "seebeck_coefficient_at_that_power_factor_microvolt_per_K": {"300 K": 73, "600 K": 80, "900 K": 72}, "overlap_of_these_bands_eV": 0.09}, "structure": {"cell": {"a": 5.837, "b": 7.149, "c": 7.919, "alpha": 108, "beta": 97.22, "gamma": 105.69}, "sites": [["Nb", "1a", 0, 0, 0], ["Nb", "1a", 0.0749, 0.3158, 0.7797], ["Nb", "1a", 0.198, 0.3944, 0.4002], ["Nb", "1a", 0.4052, 0.7924, 0.7971], ["Nb", "1a", 0.5998, 0.1948, 0.1931], ["Nb", "1a", 0.8027, 0.5901, 0.5963], ["S", "1a", 0.0358, 0.6514, 0.9101], ["S", "1a", 0.1035, 0.9506, 0.6919], ["S", "1a", 0.2344, 0.0426, 0.2971], ["S", "1a", 0.3026, 0.3556, 0.0934], ["S", "1a", 0.4515, 0.4376, 0.7014], ["S", "1a", 0.5008, 0.7468, 0.4949], ["S", "1a", 0.6345, 0.8435, 0.0995], ["S", "1a", 0.7029, 0.1535, 0.8904], ["S", "1a", 0.8197, 0.224, 0.4875], ["S", "1a", 0.9032, 0.5509, 0.2964]], "relaxed_in": "r²SCAN", "starting_structure": "a calculated one from the Materials Project"}, "ground_state": {"method": "r²SCAN", "program": "dft", "energy_above_hull_meV_per_atom": 0, "magnetic_order": "none"}, "notes_on_the_results": {"notes": ["The bands are r²SCAN's, corrected by a fit to HSE06's own levels at 52 k-points. Near the edges the fit misses a point that is left out of it by about 11 meV, on average.", "The bands have an overlap of 0.09 eV, against an overlap of 0.09 eV in r²SCAN with spin–orbit coupling. A narrow gap or an overlap can change much with the method, and these results with it. HSE06 was made self-consistent on a thin k-mesh, which can widen a narrow gap by about 0.05 eV.", "Within 0.3 eV of their top, the valence bands have maxima at a point near k = (0.06, 0.27, −0.31) (2 valleys, with one spin) and at a point near k = (0.04, 0.28, −0.25) (2 valleys, with one spin, 0.03 eV lower). Here k is in the reciprocal axes of the conventional cell. Valleys with a barrier of under 15 meV between them count as one. Where the coupling parts the spins, a valley that is named for a point may lie beside it.", "If the real crystal has a gap, even HSE06 may leave it too narrow or closed, since the structure was relaxed without one, which can move the bonds that set it.", "The undoped crystal's own electrons and holes change the coefficient by 10 μV/K or more up to 10²⁰ per cm³ at 300 K, up to 10²⁰ at 600 K and up to 10²⁰ at 900 K, and the second set's often at heavier doping and lower temperature too. Those values hang on the overlap, and on giving electrons and holes the same relaxation time.", "The undoped values hang on the overlap, and the coefficient above all on the assumption that electrons and holes have the same relaxation time.", "The highest power factor is sought among the dopings of 10¹⁷ to 10²¹ per cm³ that give the coefficient the carriers' own sign, and leave the Fermi level within 0.5 eV of the overlap. At 900 K it is still rising at one of those limits. At 300, 600 and 900 K its coefficient is under 100 μV/K in size, so the carriers' own conduction of heat would leave a poor thermoelectric.", "The remaining notes are on the crystal's structure and ground state.", "The ground state's bands, in r²SCAN, touch or overlap only slightly, and that functional can close a real gap."]}, "run_times": {"this_property": ["r²SCAN+SOC single point with band energies, 9 runs (16 atoms, 210 k-points): from 94 s (bands at 10 k-points) to 3.9 min (bands at 102 k-points) on 16 vCPUs (AMD EPYC), summing to 21 min.", "Gaussian-process model of a hybrid's correction to the bands, 4 runs: 3 to 4 s each on 4 vCPUs (AMD EPYC), summing to 15 s.", "HSE06+SOC single point with band energies, 4 runs (16 atoms, 18 k-points, light settings): from 4.8 min (bands at 9 k-points) to 10 min (bands at 12 k-points) on 16 vCPUs (AMD EPYC), summing to 25 min.", "BoltzTraP2, band interpolation and Boltzmann transport (16 atoms, 18 bands, 507 irreducible k-points): 7 s on 4 vCPUs (AMD EPYC).", "BoltzTraP2, band interpolation and search for valleys (16 atoms, 18 bands, 507 irreducible k-points): 5 s on 4 vCPUs (AMD EPYC).", "Together these used 12 vCPU-hours."]}}